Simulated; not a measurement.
{"formula": "MgCo2Mn4O12", "space_group": "C2", "property": "effective masses", "method": {"name": "r²SCAN+U+rVV10 without spin–orbit coupling or phonons, as the bare bands' conductivity masses, averaged over each edge's carriers at 300 K", "program": "The DFT code and BoltzTraP2 26.3.1"}, "notes": ["The layers lie in the ab plane.", "A carrier's mass is the harmonic mean over directions.", "The distance to the next band is the least at one k-point, among the states within 0.1 eV of the edge.", "A density-of-states mass is that of one band with both spins which would hold as many carriers.", "The moments are held in their order, which a real crystal may have lost at 300 K. Another order, even of nearly the same energy, can halve or double a heavy mass.", "Values are capped at 50 mₑ. A heavier mass is only rough, and the interpolation's noise can make it far too light.", "These masses can depend strongly on the U, and with the same U two codes differed by a quarter in one of our tests. Real carriers in such a crystal may hop as small polarons, which are left out.", "Coordinates of k are in the reciprocal axes of the conventional cell.", "The remaining notes are on the crystal's structure and ground state.", "In our tests on oxides, the gap in r²SCAN with a U missed measured ones by 0.5 eV on average, and was about as often too wide as too narrow.", "r²SCAN+U+rVV10 can choose the wrong magnetic order, or give one to a crystal that really has none."], "caution": "Some of these results are doubtful; see the notes after them.", "values": {"electron_mass_mₑ": 2.1, "electron_masses_by_direction_mₑ": {"along b": 1.9, "at 14° from a": 1.9, "at 14° from the normal to the ab plane": 2.7}, "electron_mass_within_layers_mₑ": 1.9, "electron_density_of_states_mass_mₑ": 2.4, "effective_density_of_conduction_states_at_300_K_per_cm3": 9e+19, "conduction_bottom_at": "near k = (0, 0.56, 0)", "distance_to_the_next_conduction_band_of_its_spin_eV": 0.02, "distance_to_the_conduction_bottom_of_the_other_spin_eV": 0.61, "hole_mass_mₑ": 4.7, "hole_masses_by_direction_mₑ": {"along a": 3.1, "along b": 3.2, "normal to the ab plane": "over 50"}, "hole_mass_within_layers_mₑ": 3.2, "hole_density_of_states_mass_mₑ": 10, "effective_density_of_valence_states_at_300_K_per_cm3": 8e+20, "valence_top_at": "near k = (0.2, 0.26, −0.11)", "distance_to_the_next_valence_band_of_its_spin_eV": 0.19, "distance_to_the_valence_top_of_the_other_spin_eV": 0.44}, "structure": {"cell": {"a": 8.466, "b": 4.876, "c": 9.597, "beta": 99.4}, "sites": [["Mg", "2a", 0, -0.003, 0], ["Co", "4c", 0.2066, 0.1588, 0.2614], ["Mn", "4c", 0.0396, 0.6557, 0.2657], ["Mn", "4c", 0.128, 0.1585, 0.7346], ["O", "4c", 0.018, 0.3148, 0.1541], ["O", "4c", 0.0576, 0.9914, 0.3629], ["O", "4c", 0.1084, 0.4914, 0.6371], ["O", "4c", 0.1403, 0.8317, 0.8463], ["O", "4c", 0.1803, 0.8276, 0.1541], ["O", "4c", 0.2248, 0.4923, 0.3629]], "relaxed_in": "r²SCAN+U+rVV10 (U = 2.3 eV on Co and 1.7 eV on Mn)", "starting_structure": "a calculated one from the Alexandria database"}, "ground_state": {"method": "r²SCAN+U+rVV10", "program": "dft", "energy_above_hull_meV_per_atom": 87, "magnetic_order": "ferromagnetic", "kind_of_order_is_decided_in_this_method": false}, "notes_on_the_results": {"notes": ["Holes, whose edge lies at a point near k = (0.2, 0.26, −0.11): 3.12 mₑ along a, 3.22 along b and 100 normal to the ab plane, with a harmonic mean of 4.69. Within the layers the mass runs from 3.12 mₑ along a to 3.22 along b, with a harmonic mean of 3.17. Their density-of-states mass, that of one band with both spins which would hold as many carriers as all their valleys do, is 10.0 mₑ. At the edge's own wavevector, the next band of its spin lies 0.42 eV lower. Among the states within 0.1 eV of the edge, that vertical distance falls to about 0.19 eV. The other spin's edge lies about 0.44 eV lower.", "The remaining notes are on the crystal's structure and ground state.", "Another structure of this formula, one from the Materials Project in space group P1, lies 10 meV per atom below the crystal.", "The magnetic order is undecided, since the lowest states are too close to rank with confidence.", "The gap depends on the order: in r²SCAN+U+rVV10 and on the same k-points, another state, with opposed spins and no net moment, has a gap that is 0.09 eV wider."], "on_the_method": {"known_error": "We have no test on magnets or on bands as narrow as its holes', whose masses depend strongly on the functional and the U, and whose real carriers often hop as small polarons."}}, "run_times": {"this_property": ["r²SCAN+U+rVV10 single point with band energies, 6 runs (19 atoms, 256 k-points, spin-polarised): from 29 s (bands at 2 k-points) to 2.0 min (bands at 320 k-points) on 16 vCPUs (AMD EPYC), summing to 7.5 min.", "BoltzTraP2, band interpolation and Boltzmann transport (19 atoms, 9 bands, 604 irreducible k-points): 12 s on 4 vCPUs (AMD EPYC).", "Together these used 2.0 vCPU-hours."]}}